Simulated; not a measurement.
{"formula": "La3NTe3", "space_group": "C2/m", "property": "band gap", "method": {"name": "HSE06, without phonons or spin–orbit coupling, but for the values that name the coupling", "program": "dft", "known_error": "In our tests on 150 semiconductors to which it gave 1 to 4 eV, HSE06 missed the measured gap by 0.3 eV on average, and was up to about 1 eV too narrow in ionic ones."}, "notes": ["HSE06's band edges were sought on its k-mesh, at points where the ground state's bands lie at or near their edges, and where its own levels pointed to a narrower gap. So a place that symmetry doesn't fix is usually taken from those bands, and is only rough.", "The change that spin–orbit coupling makes to the gap is from HSE06 made self-consistent with it.", "In our tests on 16 gaps under 4 eV, HSE06 with the coupling was 0.2 eV narrower than measured on average, and it can be 1 eV narrower in an ionic crystal.", "Coordinates of k are in the reciprocal axes of the conventional cell."], "values": {"band_gap_eV": 1.75, "gap_type": "indirect", "valence_top_at": "zone-boundary point k = (0, 0, 0.5)", "conduction_bottom_at": "near k = (0, 0.83, 0)", "least_direct_gap_eV": 2.02, "least_direct_gap_at": "near k = (0, 0.83, 0)", "band_gap_with_spin_orbit_eV": 1.7, "least_direct_gap_with_spin_orbit_eV": 1.95}, "structure": {"cell": {"a": 8.797, "b": 13.007, "c": 7.905, "beta": 102.78}, "sites": [["La", "4i", 0.1031, 0, 0.3371], ["La", "8j", 0.2049, 0.3555, 0.2197], ["N", "4i", 0.1691, 0, 0.6508], ["Te", "4g", 0, 0.1633, 0], ["Te", "4h", 0, 0.2525, 0.5], ["Te", "4i", 0.3895, 0, 0.1541]], "relaxed_in": "r²SCAN+rVV10", "starting_structure": "a calculated one from the Alexandria database"}, "ground_state": {"method": "r²SCAN+rVV10", "program": "dft", "energy_above_hull_meV_per_atom": 32, "band_gap_eV": 1.4, "band_gap_with_spin_orbit_eV": 1.36, "magnetic_order": "none"}, "run_times": {"this_property": ["HSE06 single point with band energies (14 atoms, 36 k-points, bands at 6 k-points): 36 s on 32 vCPUs (AMD EPYC).", "HSE06 single point with band energies (14 atoms, 12 k-points, bands at 2 k-points): 34 s on 16 vCPUs (AMD EPYC).", "HSE06+SOC single point with band energies (14 atoms, 12 k-points, bands at 2 k-points): 2.3 min on 32 vCPUs (AMD EPYC).", "Together these used 1.7 vCPU-hours."]}}